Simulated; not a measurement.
{"formula": "Sr3Ga3TaSi2O14", "space_group": "P321", "property": "surface energy and band edges", "of": {"face": "(1 1 -2 0)", "terminations": ["2 Sr, with 2 O at 0.29 Å beneath it as cut", "Ga, with 2 O at 0.59 Å beneath it as cut"]}, "method": {"name": "r²SCAN on a slab, with HSE06 for the band edges that are marked so", "program": "dft", "known_error": "We haven't tested such a face's values against measurement."}, "notes": ["The surface stress is rough: in our test on one face of a metal, it went from 0.8 to 1.9 N/m with the mesh and the thickness.", "The cut breaks 10.9 Sr–O (2.51 to 2.92 Å) and 5.5 Ga–O (1.83 to 1.86 Å) bonds per nm², for the two new faces together.", "The slab's two sides differ, so its energy and stress are their means, and any pair of numbers is in the order of the terminations.", "The slab is bare and stoichiometric. A learned potential (PET-OMat) chose its cut and starting positions, from which r²SCAN relaxed it, with its middle held. A reconstruction may have been missed.", "The values leave out spin–orbit coupling.", "The remaining notes are on the crystal's structure and ground state.", "In a wide-gap oxide of Ti, V, Nb, Ta, Mo or W, the gap in r²SCAN is typically 0 to 15% below the measured edge of absorption, by our tests."], "caution": "Some of these results are doubtful; see the notes after them.", "structure": {"cell": {"a": 8.306, "c": 5.079}, "sites": [["Sr", "3e", 0.4282, 0, 0], ["Ga", "3f", 0.7457, 0, 0.5], ["Ta", "1a", 0, 0, 0], ["Si", "2d", "1/3", "2/3", 0.5357], ["O", "2d", "1/3", "2/3", 0.2214], ["O", "6g", 0.0949, 0.2218, 0.2311], ["O", "6g", 0.167, 0.6927, 0.6692]], "relaxed_in": "r²SCAN", "starting_structure": "a measured one from the Crystallography Open Database", "slab": {"atoms": 115, "thickness_A": 20.8, "surface_cell": {"a": 5.08, "b": 14.39, "gamma": 90.0}}}, "values": {"mean_surface_energy_J_per_m2": 1.46, "ionisation_energy_eV": null, "electron_affinity_eV": null, "mean_tensile_surface_stress_averaged_over_directions_N_per_m": -0.1, "outer_atoms_move_out_from_slab_middle_A": [{"Sr": -0.33}, {"Ga": -0.07}]}, "ground_state": {"method": "r²SCAN", "program": "dft", "energy_above_hull_meV_per_atom": 0, "magnetic_order": "none"}, "notes_on_the_results": {"notes": ["Once relaxed, the slab seems to have an electric field inside, which tilts its levels from one face to the other. So its levels are unreliable, and aren't given as values.", "Relaxing forms new Ga–O bonds of 1.96 Å in place of severed ones.", "The slab has no gap, because its faces have states of their own or charge passes between them. Moments or a larger reconstruction could open a gap and lower the energy."]}, "run_times": {"this_property": ["The learned potential PET-OMat, first guess at the structure, which DFT may not use (23 atoms): 11 s on 4 vCPUs (AMD EPYC).", "The learned potential PET-OMat, screening and relaxations of candidate slabs, 4 runs (at most 128 atoms): from 1.7 min (1 face) to 14 min (12 faces) on 16 vCPUs, summing to 20 min.", "r²SCAN relaxation in a fixed cell (46 atoms, 8 k-points, cell with vacuum, 7 steps): 24 s on 16 vCPUs (AMD EPYC).", "r²SCAN single point, 3 runs: from 34 s (23 atoms, 48 k-points) to 3.9 min (23 atoms, 704 k-points) on 4 vCPUs (Intel Xeon 6975P-C), summing to 5.7 min.", "r²SCAN relaxation in a fixed cell, 7 runs (cell with vacuum): from 26 s (69 atoms, 4 k-points, 7 steps) to 10 min (115 atoms, 20 k-points, 6 steps) on 16 vCPUs, summing to 21 min.", "r²SCAN single point, 19 runs: from 22 s (69 atoms, 9 k-points, cell with vacuum) to 12 min (115 atoms, 42 k-points, cell with vacuum) on 16 vCPUs, summing to 86 min.", "r²SCAN single point, 4 runs: from 10 s (23 atoms, 48 k-points) to 48 s (23 atoms, 54 k-points) on 4 vCPUs, summing to 1.7 min.", "r²SCAN single point with band energies, 2 runs (cell with vacuum): 68 s (69 atoms, 12 k-points, bands at 22 k-points) and 13 min (115 atoms, 42 k-points, bands at 17 k-points) on 16 vCPUs (Intel Xeon).", "r²SCAN single point with band energies (23 atoms, 36 k-points, bands at 1 k-point): 25 s on 4 vCPUs (Intel Xeon).", "HSE06 single point with band energies (23 atoms, 36 k-points, bands at 4 k-points): 82 s on 16 vCPUs (Intel Xeon).", "HSE06 single point, 3 runs (cell with vacuum): from 2.0 min (46 atoms, 6 k-points) to 8.3 min (69 atoms, 8 k-points) on 16 vCPUs (Intel Xeon), summing to 17 min.", "Together these used 43 vCPU-hours.", "These runs were for 6 cuts of its faces together."]}}